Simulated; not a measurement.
{"formula": "CrUS3", "space_group": "Pnma", "property": "optical response and colour of a metal", "method": {"name": "r²SCAN", "program": "dft", "known_error": "In our tests on 21 metals, its reflectance near 633 nm missed the measured one by 4 percentage points in the median, but by 19 to 28 in copper, TiN and AuAl₂, and in an earlier test by 38 in VN."}, "notes": ["The spectrum is that of independent particles, without local fields or spin–orbit coupling. The free electrons' damping isn't calculated, but taken as 0.1 eV. The transitions between bands are smeared by 0.1 eV, and their lifetimes, which would smooth peaks and dips, are left out.", "A reflectance is a flat surface's at normal incidence, and the colour is that of its mirror reflection in daylight. They and ε are means over polarisations. The film is free-standing and has that mean ε, and the sunlight is AM1.5G. The sphere is far smaller than the wavelength, and a value for a range is a mean over photon energy. The dip is the lowest clear local minimum from 390 to 750 nm, and its place is only rough.", "These are the figures of the magnetic order that is given, and can change much with that order. The plasma energy and colour can be far off if the moments are false. Correlation, which makes the electrons of a narrow f band heavier, is left out, so the real plasma energies are probably lower. r²SCAN misplaces the f levels of uranium, so the transitions from or to them are unreliable.", "The lowest plasmon is taken as the first energy at which ε₁ rises through zero with an ε₂ under 2, or under 5 if that zero is sharp. The strongest peak of energy loss can lie far higher. Over 8 eV ε₁ often grazes zero, so the plasmon can be many eV wide, and another zero could have counted. Its energy hasn't been tested against measurement.", "The remaining notes are on the crystal's structure and ground state.", "A partly filled 5f shell has several states in r²SCAN, and a calculation can end in one that is up to 0.1 eV per atom above the lowest, with another gap and another ranking of the magnetic orders.", "The ground state's moments on uranium are the spins alone, without the orbital moments that spin–orbit coupling brings. The real moments on uranium, and their order, may be quite different, or they may vanish.", "r²SCAN puts the filled 5f levels of uranium too high and the empty ones too low, which can close a gap, and then makes its magnetic order unreliable.", "Without a U, r²SCAN can turn an insulating sulfide or selenide with moments into a metal, as r²SCAN did GaV₄S₈ in our tests, though most such metals had no gap in HSE06 either.", "r²SCAN can give a metal moments that are too large, or that the real one lacks, and can choose the wrong order."], "values": {"unscreened_plasma_energy_of_free_electrons_eV": 1.17, "least_unscreened_plasma_energy_over_polarisations_eV": 0.45, "polarisation_of_plasmon_and_onset": "along a", "lowest_plasmon_eV": 19.07, "interband_onset_eV": null, "reflectance_percent": {"450 nm": 29, "550 nm": 24, "633 nm": 26, "650 nm": 26}, "permittivity_at_633_nm": {"ε1": 7.0, "ε2": 4.4}, "dip_in_reflectance": {"wavelength_nm": 560, "reflectance_percent": 24}, "interband_ε2": {"0.5 eV": 8.5, "0.75 eV": 10, "1 eV": 6.3, "1.25 eV": 4.9, "1.5 eV": 5.1, "2 eV": 4.3, "3 eV": 5.0, "5 eV": 8.1}, "colour_CIELAB": {"L*": 57, "a*": 2, "b*": -5, "C*": 5}, "sunlight_absorbed_by_an_opaque_piece_percent": 72, "daylight_through_a_10_nm_film_percent": 63, "width_of_hyperbolic_range_eV": 0.12, "absorption_of_a_small_sphere_in_water_um2_per_um3": {"400 to 700 nm": 7.4, "700 to 1350 nm": 6.4}, "mean_interband_ε2_from_800_to_2500_nm": 7.0}, "structure": {"cell": {"a": 7.094, "b": 8.977, "c": 6.215}, "sites": [["Cr", "4a", 0, 0, 0], ["U", "4c", 0.1134, 0.25, 0.4524], ["S", "4c", 0.464, 0.25, 0.6328], ["S", "8d", 0.1816, 0.5569, 0.6716]], "relaxed_in": "r²SCAN", "starting_structure": "a measured one from the Crystallography Open Database"}, "ground_state": {"method": "r²SCAN", "program": "dft", "energy_above_hull_meV_per_atom": 0, "magnetic_order": "ferromagnetic"}, "notes_on_the_results": {"notes": ["The free electrons' plasma energy is 1.17 eV (1.6 along a, 0.4 along b and 1.2 along c). The plasmon is given for light polarised along a, where the crystal conducts best. That polarisation's ε₁ first rises through zero at 0.66 eV, but with an ε₂ of 12 that is too damped to count as a plasmon. The lowest zero that is sharp, or has little loss, is the plasmon at 19.07 eV.", "Up to 8 eV, the mean ε₂ of the transitions between bands has a local peak of 8.3 at 5.2 eV. For light polarised along a, the ε₂ of the transitions between bands is already over 1 at 0.3 eV, the lowest energy that is looked at, so no onset is given. A clear window, in which it stays under 1 just above the plasmon, is looked for only where the plasmon lies under 5 eV.", "At 633 nm, depending on the polarisation, it reflects 27% along a, 28% along b and 22% along c, a contrast of 6 points.", "Between 0.5 and 5 eV, a small sphere of it in water absorbs with its most prominent peak at 0.96 eV, where its cross-section for each volume is 7.5 μm² per μm³ and ε is 0.87 + 7.2i for the polarisation that absorbs most. By 5 eV that cross-section has risen further, to 34. The sphere's plasmon needs ε₁ near −3.5 and a small ε₂.", "From 0.36 eV to 0.48 eV the crystal is hyperbolic: ε₁ is negative for one polarisation and positive for another, and in both larger in size than ε₂. The loss matters least at 0.41 eV, where ε is −25 + 17i along a, 11 + 6.8i along b and −15 + 19i along c. Its lower end is set by the positive ε₁, and just beyond it ε is 9.1 + 9.4i along b. Its upper end is set by the negative ε₁, and just beyond it ε is −11 + 11i along a."]}, "run_times": {"this_property": ["r²SCAN single point with independent-particle optics (20 atoms, 240 k-points, 182 empty bands, spin-polarised): 4.2 h on 16 vCPUs (AMD EPYC)."]}}